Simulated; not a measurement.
{"formula": "SrRh2Ga2", "space_group": "P4/nmm", "property": "optical response and colour of a metal", "method": {"name": "r²SCAN", "program": "dft", "known_error": "In our tests on 21 metals, its reflectance near 633 nm missed the measured one by 4 percentage points in the median, but by 19 to 28 in copper, TiN and AuAl₂, and in an earlier test by 38 in VN."}, "notes": ["The spectrum is that of independent particles, without local fields or spin–orbit coupling. The free electrons' damping isn't calculated, but taken as 0.1 eV. The transitions between bands are smeared by 0.1 eV, and their lifetimes, which would smooth peaks and dips, are left out.", "A reflectance is a flat surface's at normal incidence, and the colour is that of its mirror reflection in daylight. They and ε are means over polarisations. The film is free-standing and has that mean ε, and the sunlight is AM1.5G. The sphere is far smaller than the wavelength, and a value for a range is a mean over photon energy.", "The lowest plasmon is taken as the first energy at which ε₁ rises through zero with an ε₂ under 2, or under 5 if that zero is sharp. The strongest peak of energy loss can lie far higher. Over 8 eV ε₁ often grazes zero, so the plasmon can be many eV wide, and another zero could have counted. Its energy hasn't been tested against measurement."], "caution": "The crystal's structure or ground state is in some doubt; see the notes after the results.", "values": {"unscreened_plasma_energy_of_free_electrons_eV": 3.57, "least_unscreened_plasma_energy_over_polarisations_eV": 2.52, "polarisation_of_plasmon_and_onset": "across c", "lowest_plasmon_eV": 12.79, "interband_onset_eV": null, "reflectance_percent": {"450 nm": 55, "550 nm": 58, "633 nm": 61, "650 nm": 61}, "permittivity_at_633_nm": {"ε1": -7.4, "ε2": 18}, "interband_ε2": {"0.5 eV": 79, "0.75 eV": 52, "1 eV": 33, "1.25 eV": 33, "1.5 eV": 27, "2 eV": 17, "3 eV": 8.9, "5 eV": 3.7}, "plasmonic_quality_−ε1/ε2_at_633_nm": 0.41, "colour_CIELAB": {"L*": 81, "a*": 1, "b*": 3, "C*": 3}, "sunlight_absorbed_by_an_opaque_piece_percent": 37, "daylight_through_a_10_nm_film_percent": 28, "width_of_hyperbolic_range_eV": 0.0, "absorption_of_a_small_sphere_in_water_um2_per_um3": {"400 to 700 nm": 21, "700 to 1350 nm": 4.9}, "mean_interband_ε2_from_800_to_2500_nm": 41}, "structure": {"origin_choice": 2, "cell": {"a": 4.367, "c": 9.956}, "sites": [["Sr", "2c", 0.25, 0.25, 0.2397], ["Rh", "2a", 0.75, 0.25, 0], ["Rh", "2c", 0.25, 0.25, 0.622], ["Ga", "2b", 0.75, 0.25, 0.5], ["Ga", "2c", 0.25, 0.25, 0.8793]], "relaxed_in": "r²SCAN", "starting_structure": "a calculated one from the Open Quantum Materials Database"}, "ground_state": {"method": "r²SCAN", "program": "dft", "energy_above_hull_meV_per_atom": 39, "magnetic_order": "none"}, "notes_on_the_results": {"notes": ["The free electrons' plasma energy is 3.57 eV (4.0 across c and 2.5 along c). The plasmon is given for light polarised across c, where the crystal conducts best. That polarisation's ε₁ first rises through zero at 5.40 eV, but with an ε₂ of 2.7 that is too damped to count as a plasmon. With such a loss a zero counts only if its width is under a fifth of its energy, and this one's width is 1.67 eV. The lowest zero that is sharp, or has little loss, is the plasmon at 12.79 eV.", "For light polarised across c, the ε₂ of the transitions between bands is already over 1 at 0.3 eV, the lowest energy that is looked at, so no onset is given. A clear window, in which it stays under 1 just above the plasmon, is looked for only where the plasmon lies under 5 eV.", "At 633 nm, depending on the polarisation, it reflects 60% across c and 65% along c, a contrast of 5 points.", "Between 0.5 and 5 eV, a small sphere of it in water absorbs with its most prominent peak at 4.82 eV, where its cross-section for each volume is 98 μm² per μm³ and ε is −1.5 + 3.6i for the polarisation that absorbs most. The sphere's plasmon needs ε₁ near −3.5 and a small ε₂.", "From 0.33 eV to 1.21 eV, ε₁ is negative for one polarisation and positive for another, and that is the widest of several such stretches. But to count as hyperbolic it has to be larger in size than ε₂ in both, and no such range is 0.05 eV wide. Within that stretch it comes nearest at 1.00 eV, where ε is −21 + 32i across c and 14 + 41i along c.", "The remaining notes are on the crystal's structure and ground state.", "The crystal lies 39 meV per atom above another structure of this formula, one from the Materials Project in space group Fddd."]}, "run_times": {"this_property": ["r²SCAN single point with independent-particle optics (10 atoms, 294 k-points, 147-point k-mesh for the optics, 158 bands, k·p interpolation between the k-points): 62 s on 4 vCPUs (AMD EPYC)."]}}